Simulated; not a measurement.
{"material": "amorphous Si₅₈La₁₆Ti₁₅B₁₁ oxide", "nominal_atomic_percent": {"B": 3.84, "La": 5.58, "O": 65.1, "Si": 20.24, "Ti": 5.24}, "how_its_cells_were_made": "The learned potential PET-MAD-S 1.6 cooled 6 melts of about 100 atoms (starting temperature 4000 to 4200 K) at 110 to 120 K/ps, with its pressure corrected to DFT's, to 45% of their starting temperature, and then to 300 K in a few ps. VASP, in r²SCAN+rVV10 without spin, then relaxed each glass's atoms and volume at 0 K. Springs kept the hot anions from pairing. So fast a quench leaves more disorder than a real glass has, and the composition may really crystallise or unmix.", "cell": "Number 1 of 6. One cell's values scatter about the glass's.", "atoms_in_the_cell": {"B": 4, "La": 6, "O": 65, "Si": 20, "Ti": 5}, "structure": {"method": "A learned potential's quench, last relaxed in r²SCAN+rVV10 by our DFT code.", "cubic_cell_side_angstrom": 11.254, "positions_angstrom": {"B": [[7.01, 7.86, 11.11], [4.77, 3.58, 3.49], [0.26, 5.06, 7.21], [6.76, 11.23, 5.64]], "La": [[5.18, 10.62, 0.7], [0.1, 8.08, 7.55], [0.77, 9.8, 10.91], [2.04, 4.47, 4.91], [6.76, 3.68, 6.4], [7.5, 1.98, 2.42]], "O": [[0.3, 2.7, 3.77], [2.74, 0.63, 4.83], [7.42, 7.96, 5.71], [11.11, 7.97, 0.44], [9.61, 2.26, 5.45], [9.16, 7.76, 7.81], [7.95, 6.9, 11.19], [4.29, 7.35, 2.25], [1.86, 8.23, 9.22], [10.99, 1.27, 7.46], [3.84, 7.95, 10.97], [2.11, 6.31, 0.89], [5.33, 4.54, 7.89], [10.7, 5.41, 8.28], [3.69, 10.64, 2.69], [2.89, 10.85, 11.18], [7.69, 10.5, 4.95], [7.1, 0.94, 6.57], [3.24, 3.48, 9.13], [8.03, 5.55, 6.57], [5.42, 10.85, 9.55], [0.03, 0.33, 4.77], [2.07, 2.62, 1.84], [0.01, 10.28, 8.76], [10.93, 3.41, 9.85], [1.1, 5.94, 6.66], [0.72, 1.25, 10.88], [7.47, 1.11, 9.05], [9.3, 1.64, 10.84], [7.93, 4.66, 1.41], [4.47, 8.51, 8.53], [0.15, 3.78, 6.66], [9.93, 7.2, 5.5], [1.26, 11.16, 1.88], [6.56, 6.27, 2.92], [4.08, 1.79, 0.31], [0.86, 4.87, 2.69], [6.82, 2.52, 11.24], [4.98, 4.7, 10.59], [6.36, 8.26, 1.02], [8.81, 8.55, 3.55], [6.17, 8.79, 3.53], [2.9, 2.97, 6.41], [5.8, 0.55, 2.65], [1.64, 9.63, 4.08], [2.22, 8.74, 1.65], [5.07, 1.52, 7.84], [10.77, 2.99, 1.23], [7.39, 0.09, 0.4], [5.43, 11.08, 5.31], [2.13, 0.81, 8.35], [4.1, 4.61, 4.0], [11.21, 7.39, 3.11], [6.53, 10.08, 7.65], [9.19, 3.25, 7.88], [3.47, 6.13, 8.99], [9.1, 5.92, 3.39], [8.62, 4.72, 10.01], [5.03, 2.45, 4.27], [5.26, 3.56, 2.16], [7.42, 3.93, 3.92], [6.68, 8.51, 9.95], [1.23, 10.36, 6.58], [10.22, 5.58, 0.63], [9.44, 1.16, 3.05]], "Si": [[0.78, 0.1, 7.85], [3.14, 7.49, 1.12], [5.77, 9.38, 8.91], [8.54, 7.06, 6.5], [10.3, 2.58, 6.87], [2.19, 10.05, 2.61], [8.69, 5.49, 0.2], [9.81, 4.25, 9.05], [9.81, 7.3, 3.86], [7.74, 5.18, 2.98], [7.73, 1.26, 10.62], [4.29, 4.74, 9.09], [3.36, 7.68, 9.4], [6.3, 0.47, 8.09], [1.47, 10.93, 5.05], [5.86, 7.62, 2.46], [0.7, 3.34, 2.3], [10.75, 2.31, 11.02], [7.51, 8.97, 4.45], [10.44, 1.56, 4.19]], "Ti": [[3.33, 2.15, 7.87], [0.3, 6.58, 1.44], [5.15, 3.22, 0.38], [2.28, 1.12, 0.66], [4.51, 0.63, 4.01]]}}, "density": {"method": "The volume that VASP's r²SCAN+rVV10 gave after the learned potential's quench.", "known_error": "It was 4% from the measured density (root mean square) in 45 oxide glasses and dense films.", "g_per_cm3": 3.17}, "thermal_conductivity": {"method": "Calculated by the harmonic theory of Allen and Feldman, in r²SCAN+rVV10 without spin, by our plane-wave PAW DFT code. That relaxed the cell's atoms again at its volume, to 0.003 eV/Å, and found its force constants by perturbation theory, at 500 eV and Γ. They were interpolated to 4×4×4 wavevectors, with the long-ranged forces of the Born charges. A mode's diffusivity sums its couplings to the others by the heat flux, and we gave that sum's delta function a Gaussian's standard deviation of 1.4 meV, which is four spacings of the lower half of the modes. The modes have Bose–Einstein statistics, and the structure is frozen at every temperature. Anharmonicity, the long free paths of sound waves, any electrons' heat and a film's interfaces are left out.", "known_error": "It usually reads low, and it failed its check on films. For about 55 bulk oxide glasses at room temperature, it gave a median 0.8 of the measured value, and 0.65 to 1.1 for eight in ten. About a quarter of those were measured as diffusivities, which we multiplied by our own heat capacities. For 19 oxide and nitride films the median was 0.8 too, but that range was 0.5 to 1.6, and it predicted the changes between one laboratory's films no better than assuming none. In–Zn and In–Ga–Zn oxides read 0.45 to 0.75, and no oxide of Hf or Zr could be checked. Other temperatures are nearly unchecked, and the cold values can be much lower still, as Si₃N₄'s was at 100 K.", "at_300_k_w_per_m_k": 0.647, "along_x_y_and_z_at_300_k_w_per_m_k": [0.631, 0.625, 0.685], "by_temperature_w_per_m_k": {"100 K": 0.349, "150 K": 0.464, "200 K": 0.544, "250 K": 0.603, "300 K": 0.647, "400 K": 0.709, "500 K": 0.748, "600 K": 0.774}}, "dielectric_response": {"method": "Perturbation theory in r²SCAN+rVV10 by our DFT code, on a shifted 2×2×2 mesh, with the ions' part from the harmonic modes at Γ. One soft mode can dominate that part in a cell.", "known_error": "These weren't themselves checked against measurements. In 356 oxide cells both constants were a median 2% above those of a method in VASP, whose static constant erred by about 25% against measured oxides. That one was 1.6 to 1.8 times too high for five of nine films with much La or Zr, and only 0.4 to 0.6 of the four highest measured constants, those of Nb₂O₅, SrTa₂O₆, LaLuO₃ and a bismuth borate.", "electronic_dielectric_constant": 2.78, "static_dielectric_constant": 7.97, "mean_born_charges_e": {"B": 2.34, "La": 3.96, "O": -1.85, "Si": 3.36, "Ti": 3.94}}, "run_times": ["r²SCAN+rVV10 relaxation, perturbation theory with a field and Allen–Feldman sums in our DFT code (100 atoms): 443 s on 16 vCPUs (AMD EPYC)."]}